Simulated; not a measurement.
{"formula": "Ta2Co3Ir3", "space_group": "Pmmm", "property": "magnetic ground state among collinear orders", "method": {"name": "r²SCAN", "program": "dft", "known_error": "On metals of V to Ni other than oxides and halides in our tests, it told rightly whether a magnet has a net moment or is an antiferromagnet in 82 of 96, made strong magnets' net moments 14% too large on average, and gave moments to 13 of 22 that have no magnetic order. Its competing phases and elements may have used any of our builds. Put on one zero, their energies agreed within 0.13 meV per atom in nine of ten, but about one magnetic run in fifty ended in another state."}, "notes": ["The moments are spins alone, and a site's is that within a sphere whose radius is about 0.4 of its atom's shortest bond.", "A label such as Co1 counts that element's sites, in the structure's order.", "The values with spin–orbit coupling rest on a further run, with no atom moved and the spins started along c. All the others leave it out.", "r²SCAN puts the magnetic metals Cr, Fe and Co too low in energy beside many of their compounds, so one that has been made can seem unstable, most of all where that element is among its competing phases.", "Plain r²SCAN's moments in the antiferromagnetic metals that we tested were about right where the measured ones are large, but 1 to 2 μB too high where those are about 2 μB or less. Plain r²SCAN also gives moments, small or large, to many metals that have no magnetic order."], "caution": "Some of these results are doubtful; see the notes after them.", "values": {"magnetic_order": "antiferromagnetic", "kind_of_order_is_decided_in_this_method": true, "net_moment_μB_per_formula_unit": 0.0, "site_moments_μB": {"Ta": [0.14, -0.14], "Co1": [1.18, -1.18], "Co2": [1.34, -1.34], "Ir2": [0.09, -0.09]}, "with_spin_orbit": {"sizes_of_spin_moments_μB": {"Co": {"from": 1.17, "to": 1.33}}}, "without_it_on_the_same_k_points": {"sizes_of_spin_moments_μB": {"Co": {"from": 1.18, "to": 1.34}}}, "list_of_orders": [{"order": "the ground state's order (spins opposed in none of the Co1–Co2 pairs at 2.66 Å, none of the Co2–Co2 pairs at 3.69 Å, all at 3.78 Å and none at 3.80 Å)", "energy_meV_per_magnetic_atom": -18.4}, {"order": "spins opposed in half of the Co1–Co2 pairs at 2.66 Å, none of the Co2–Co2 pairs at 3.69 Å, none at 3.78 Å and all at 3.80 Å", "energy_meV_per_magnetic_atom": -10.4}, {"order": "spins opposed in half of the Co1–Co2 pairs at 2.66 Å, all of the Co2–Co2 pairs at 3.69 Å, none at 3.78 Å and none at 3.80 Å", "energy_meV_per_magnetic_atom": -7.0}, {"order": "spins opposed in all of the Co1–Co2 pairs at 2.66 Å, none of the Co2–Co2 pairs at 3.69 Å, all at 3.78 Å and all at 3.80 Å", "energy_meV_per_magnetic_atom": -6.3}, {"order": "parallel spins", "energy_meV_per_magnetic_atom": 0}]}, "structure": {"cell": {"a": 3.807, "b": 3.829, "c": 7.468}, "sites": [["Ta", "2q", 0, 0, 0.244], ["Co", "1b", 0.5, 0, 0], ["Co", "2t", 0.5, 0.5, 0.2467], ["Ir", "1d", 0.5, 0, 0.5], ["Ir", "1e", 0, 0.5, 0], ["Ir", "1g", 0, 0.5, 0.5]], "relaxed_in": "r²SCAN", "starting_structure": "a calculated one from the Alexandria database"}, "ground_state": {"method": "r²SCAN", "program": "dft", "energy_above_hull_meV_per_atom": 20}, "notes_on_the_results": {"notes": ["By their coarse meshes of k-points, the list's energies can be several meV off.", "Spins are parallel out to 3.68 Å, and opposed in all of the Co2–Co2 pairs at 3.78 Å and in none of the Co1–Co1 pairs at 3.81 Å. The spins form (001) layers 1.8 to 3.8 Å apart, three up and three down.", "This is the lowest state found from 18 collinear starts. The list's distances and energies, per Co, are from rougher runs with fewer k-points, on the structure relaxed from parallel spins. With the two compared states relaxed and with the full k-points, this state lies 15.8 meV per Co below parallel spins. The list leaves out further states, from −6.3 up."]}}